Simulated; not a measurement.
{"formula": "ErMn6Sn6", "space_group": "P6/mmm", "property": "altermagnetism and spin splitting", "method": {"name": "r²SCAN", "program": "our DFT code", "known_error": "Its classing of a given order agreed with a second analysis for all 137 antiferromagnets in our tests, so it is as sure as the calculated order and structure."}, "notes": ["The class leaves out the moments of the 4f electrons that are held in the core, and so holds only while those have no order of their own.", "The values leave out spin–orbit coupling.", "The remaining notes are on the crystal's structure and ground state.", "Er is calculated as trivalent, with its 4f electrons held in the core, so their moment and levels are left out. Its PAW file is pslibrary's, regenerated with an added f projector that was set by agreement with VASP.", "The ground state's values with spin–orbit coupling are our DFT code's without it, plus the changes that VASP finds in r²SCAN, since our DFT code can't add it with our PAW files that hold 4f electrons in the core.", "r²SCAN can give a metal moments that are too large, or that the real one lacks, and can choose the wrong order.", "r²SCAN's large moments on Mn made several metals' volumes over 5% too large in our tests."], "caution": "The crystal's structure or ground state is in some doubt; see the notes after the results.", "values": {"is_altermagnet_without_4f_moments": false, "largest_spin_moment_within_a_sphere_without_4f_moments_μB": 3.63, "best_other_order_less_best_altermagnet_meV_per_magnetic_atom": -85}, "structure": {"cell": {"a": 5.632, "c": 9.073}, "sites": [["Er", "1a", 0, 0, 0], ["Mn", "6i", 0.5, 0, 0.2468], ["Sn", "2c", "1/3", "2/3", 0], ["Sn", "2d", "1/3", "2/3", 0.5], ["Sn", "2e", 0, 0, 0.3376]], "relaxed_in": "r²SCAN", "starting_structure": "a calculated one from the Materials Project"}, "ground_state": {"method": "r²SCAN", "program": "our DFT code", "energy_above_hull_meV_per_atom": 1, "magnetic_order_without_4f_moments": "antiferromagnetic"}, "notes_on_the_results": {"notes": ["In the calculated order, spins are opposed in 1/3 of the Mn–Mn pairs at 2.82 Å. The real crystal's pattern can be another.", "It isn't an altermagnet, since a translation takes one spin's atoms to the other's, which makes the two spins' bands the same at every k-point. Of the orders that were searched, the best altermagnet lies 85 meV per Mn higher. That compares the best order of each sort on the structure and k-points of the search's rougher runs, and so leaves out what each gains by relaxing.", "The remaining notes are on the crystal's structure and ground state.", "In its magnetic order, a distortion strains the crystal by up to 0.5% and shifts atoms by up to 0.03 Å, which is averaged out in the structure that is given."]}}